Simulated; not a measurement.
{"step": "Ir(CH2CHCH2)3* → Ir(CH2CHCH2)2* + CH2CHCH2*", "covered_by": "O*, 8 in the cell, or 5.0 a nm²", "face": "Ir(111)", "about": "Part of a network of reactions for the thermal atomic layer deposition of Ir on itself. The slab was cut from the crystal at rev-vdW-DF2's lattice (a = 3.859 Å), and is 11.1 Å thick, with its lowest 67% of atoms held. In rev-vdW-DF2's tests of this slab with Cl, CO and an adatom, a finer k-mesh than the energies' moved an energy of adsorption by up to 0.02 eV (1.0%), a wider cell (where the site was the same) by 0.05 eV (2.3%), and more held layers by 0.06 eV (2.9%), where the percentages are of those energies' mean size.", "method": "Plane-wave PAW DFT in our DFT code. rev-vdW-DF2 made the structures and vibrations, from starts that learned potentials proposed, and r²SCAN+rVV10, optB88-vdW and RPBE are single points on those structures. optB88-vdW is close kin to rev-vdW-DF2, so their agreement shows little. RPBE has no dispersion, so it binds large fragments too weakly, to the slab and to each other. A star marks what is adsorbed. Energies are electronic, with no zero-point energy unless they say so. PET-MAD ran with D3 dispersion. The slab is Ir150, with its lowest 100 atoms held, in a cell of 1.61 nm² by 32.5 Å, with a dipole correction. Its k-mesh is 2×2 shifted for structures and 3×3 shifted for energies, which are extrapolated from a Gaussian smearing of 0.2 eV. Each energy had a search for lower electronic states. rev-vdW-DF2's also tested for a magnet, and the other methods have spin only where it found one. In a bond or a structure the slab's atoms are marked (s) and the layer's (l), and z is from the slab's highest atom under the layer alone. Atoms count as bonded within 1.22 times the sum of their covalent radii plus 0.1 Å, and hollows of different stacking aren't told apart. Wavenumbers are with the slab held still, so by the reduced mass the stretch of a bond to one of its atoms is too low, by up to about half where that atom is much the lighter. The layer is held still too, so the stretch of a heavy atom's bond to one of its light atoms can be several times too low. The layer's copies are spectators, and whatever the equation names is added to them. Every structure has that same count, which stay whole on the slab but are arranged anew, and its energy is taken against the layer alone, as its own search arranged it, which needn't be the lowest way. What is added can squeeze the spectators into the rest of a small cell, which can cost more than on a wide face at this coverage. Only a metal atom that is added, bare or in a complex, may bond to spectators, and not if one of its ligands is their like. Any other bond to one counts as another species, and so as another step. Whether such a layer would form, or last at a process's temperature, isn't tested here. Each reactant and product is at its lowest found, in a cell of its own with the whole layer. But Ir(CH2CHCH2)3* was sought by landing the free molecule, so a lower form may lie behind a barrier. A path may pass through such a form, and the values still count from the given one.", "the_layer_alone_in_rev-vdW-DF2": {"copies_by_their_bonds": {"O to 3 Ir": 8}}, "search": "The learned potential PET-MAD began 32 scans, tried tops in 96 further arrangements of the spectators, and refined the lowest. DFT tried 3 of its lowest paths, and a lower one may exist. Moves between sites, of the spectators too, are taken to be faster than the step.", "known_errors": ["Against 15 barriers of small molecules on Ru, Rh, Ir and NiAl, derived from measurements (three are those of functionals that match molecular beams, one of them RPBE), the mean absolute error was 0.41 eV (46% of the mean size) in rev-vdW-DF2, 0.50 (55%) in r²SCAN+rVV10, 0.35 (39%) in optB88-vdW and 0.16 (18%) in RPBE. On average rev-vdW-DF2 put the 7 from the gas 0.56 eV (77%) too low, the 5 splittings on the surface 0.29 eV (31%) too low and the 3 recombinations 0.28 eV (22%) too high. In rev-vdW-DF2, 29 differences between them of over 0.2 eV (0.87 on average) were 58% off, and 86% had the right sign. So rev-vdW-DF2 missed our pass mark (0.2 eV and 25%, with differences under 50% off and 85% right in sign). RPBE met it. Trends between faces are barely tested. No measured case had a halogen, a precursor or a large ligand, or was on Mo or a silicide.", "In all 26 whole reactions that were checked against tabulated enthalpies (of metal halides, carbonyls and RuO₄), all four methods put the way from the gaseous precursor to the film too far uphill, by a mean 1.6 to 1.9 eV a molecule (47% to 57% of the mean size). Their spread doesn't show this error, and how it's shared among the steps is unknown.", "That check is of clean faces. Among spectators only two values were checked, water's binding among O on Ru and CO's barrier to burning among O on Rh (with 0.44 of a layer, against the measured 0.5), and the mean absolute error was 0.18 eV (20% of the mean size) in rev-vdW-DF2, 0.33 (37%) in r²SCAN+rVV10, 0.18 (21%) in optB88-vdW and 0.27 (30%) in RPBE. These are too few for a pass.", "A lower arrangement may exist. A fragment that is no step's reactant has seldom had such a start.", "Of 161 random states and tops on covered faces, a search twice as long from another seed found one lower by over 0.1 eV for 29 (18%), by 1.12 eV at most, and only a higher one for 25. It found one for 1 of the 2 that had none.", "In 14 random cases with no spin in the narrower cells, VASP's r²SCAN+rVV10 gave the saddles' heights over their two ends within 0.008 eV of this program's on average (1.0% of their mean size), and 0.04 eV at worst."], "outcome": "The top is a saddle that was converged on DFT's forces, with a negative curvature along its mode. DFT relaxations from its two sides gave the structures before and after it. Those could stop at 0.05 eV/Å, so either may be a shelf and no true minimum. It's the highest point of a path of several stages, not all of which DFT followed.", "top_above_the_reactants_eV": {"covered": {"rev-vdW-DF2": 0.24, "r²SCAN+rVV10": 0.17, "optB88-vdW": 0.2, "RPBE": 0.39, "range": "0.22 eV, 88% of their mean size (0.07 eV without RPBE)"}}, "top_above_the_free_molecule_eV": {"covered": {"rev-vdW-DF2": -1.15, "r²SCAN+rVV10": -1.61, "optB88-vdW": -1.26, "RPBE": 0.67, "range": "2.28 eV, 194% of their mean size (0.46 eV without RPBE)", "signs": "differ, but only by RPBE's"}}, "rates": {"about": "By transition-state theory, at kT/h over the highest in free energy of the top and the two sides, with no tunnelling, diffusion or count of equivalent paths. Where two fragments meet, a constant is per site, and is to be multiplied by both coverages. The adsorbate's atoms vibrate harmonically on a rigid slab, with imaginary modes and those under 50 cm⁻¹ raised to that, which understates the entropy of what is loosely bound. They leave out the layer's own vibrations and the entropy of its arrangements. The products apart have no energy here, so no rise to them is counted.", "°C": [200, 300, 400], "forward": {"rev-vdW-DF2_zero_point_change_to_the_top_eV": 0.02, "rev-vdW-DF2_prefactor_over_the_top_at_300_°C_per_s": "4.9e+12", "log10_rate_constant_per_s": {"rev-vdW-DF2": [9.9, 10.4, 10.8], "r²SCAN+rVV10": [10.7, 11.0, 11.3], "optB88-vdW": [10.3, 10.7, 11.1], "RPBE": [8.3, 9.1, 9.6], "range": [2.4, 1.9, 1.7], "range_without_RPBE": [0.8, 0.6, 0.5]}}, "from_the_gas": {"about": "Of an ideal gas that is trapped at every collision, and then either leaves or takes this step, on 15 sites a nm². It assumes a free way to where the path begins, which may be a ready hole in the layer, so the real chance may be orders of magnitude lower.", "collisions_per_site_and_s_at_10_Pa": [4500.0, 4100.0, 3800.0], "log10_chance_per_collision_if_the_way_in_is_free": {"rev-vdW-DF2": [0.0, 0.0, 0.0], "r²SCAN+rVV10": [0.0, 0.0, 0.0], "optB88-vdW": [0.0, 0.0, 0.0], "RPBE": [-12.8, -11.4, -10.5], "range": [12.8, 11.4, 10.5], "range_without_RPBE": [0.0, 0.0, 0.0]}}}, "in_rev-vdW-DF2": {"apart": {"Ir(CH2CHCH2)3*": "C to 1 Ir (×2); H to 1 Ir"}, "along_the_path": {"before": {"eV_against_the_top_on_the_structures_mesh": -0.14, "parting_Ir1–C23_Å": 2.21, "bonded": "C to 1 Ir (×3)"}, "top": {"eV_against_the_top_on_the_structures_mesh": 0.0, "parting_Ir1–C23_Å": 2.61, "bonded": "C to 1 Ir (×3)"}, "after": {"eV_against_the_top_on_the_structures_mesh": -0.94, "parting_Ir1–C23_Å": 4.21, "bonded": "C to 1 Ir (×3); Ir to a spectator's O"}}, "at_the_top": {"bonds_to_the_slab_Å": {"C18–Ir(s)": [2.19], "C21–Ir(s)": [2.3], "C23–Ir(s)": [2.14]}, "own_bonds_Å": {"Ir1–C2": 2.12, "Ir1–C5": 2.14, "C2–C5": 1.44, "Ir1–C7": 2.17, "C5–C7": 1.42, "Ir1–C10": 2.12, "Ir1–C13": 2.14, "C10–C13": 1.44, "Ir1–C15": 2.19, "C13–C15": 1.41, "C18–C21": 1.42, "C21–C23": 1.47, "Ir1–H24": 1.89, "C23–H24": 1.15}, "bader_charge_e": 0.59, "bader_charges_e": {"Ir1": 0.54, "C2": -0.08, "C5": -0.05, "C7": -0.16, "C10": -0.06, "C13": -0.07, "C15": -0.08, "C18": -0.08, "C21": -0.07, "C23": -0.18}, "work_function_eV": {"the_layer_alone": 6.11, "with_it": 4.12}, "wavenumbers_cm-1": "45i 23 42 52 69 90 95 121 141 154 207 215 325 354 359 384 390 394 426 439 446 510 528 579 710 730 782 787 795 810 891 898 903 913 922 941 949 961 962 967 984 994 1006 1028 1045 1151 1169 1176 1201 1203 1206 1327 1365 1374 1376 1442 1446 1450 1458 1470 2455 2975 3006 3006 3012 3018 3028 3053 3058 3072 3086 3092 3104 3109 3110", "to_the_nearest_spectators_Å": ["H22–O(l) 2.24", "H11–O(l) 2.24", "H9–O(l) 2.75"]}}, "notes": ["The clean face's top is no saddle.", "The two faces' tops are bound in unlike ways, so their difference includes a change of path.", "In RPBE the reactant lies above the free molecule at this structure, so barriers and rates from that state mean little there."], "doubts": ["The barrier to getting through the layer from the gas has no estimate here, and may be what limits this step."], "run_times": ["a search for a fragment's layers with the learned potential PET-MAD (179 atoms): 2,130 s on 16 vCPUs (AMD EPYC).", "anneals by molecular dynamics, and relaxations with a learned potential, and not DFT (158 atoms): 141 s on one shared H100.", "relaxations with a learned potential, and not DFT (158 atoms): 1 s on one shared H100.", "rev-vdW-DF2 relaxation of a slab in our DFT code, 4 runs (158 atoms): 162 to 243 s each on 16 vCPUs (AMD EPYC).", "a run of our DFT code that needed more memory, 3 runs (158 to 183 atoms): 204 to 614 s each on 16 vCPUs (AMD EPYC, Intel Xeon).", "rev-vdW-DF2 single point on a slab in our DFT code, with a search for lower electronic states, 3 runs (158 to 183 atoms): 683 to 2,845 s each on 32 vCPUs (AMD EPYC, Intel Xeon).", "a search for a fragment's poses with the learned potential PET-MAD (175 atoms): 2,022 s on 16 vCPUs (AMD EPYC).", "a search for a step's saddles with the learned potential PET-MAD, 2 runs (175 to 183 atoms): 3,855 to 10,496 s each on 16 vCPUs (AMD EPYC, Intel Xeon).", "a search for a fragment's poses among spectators with the learned potential PET-MAD (183 atoms): 793 s on 16 vCPUs (Intel Xeon).", "rev-vdW-DF2 search for a saddle and its ends in our DFT code, with the learned potential PET-MAD choosing the steps (183 atoms): 10,666 s on 16 vCPUs (Intel Xeon).", "r²SCAN+rVV10 single point on a slab in our DFT code, with a search for lower electronic states, 2 runs (158 to 183 atoms): 733 to 1,320 s each on 16 vCPUs (AMD EPYC).", "optB88-vdW single point on a slab in our DFT code, with a search for lower electronic states, 2 runs (158 to 183 atoms): 217 to 810 s each on 16 vCPUs (AMD EPYC, Intel Xeon).", "RPBE single point on a slab in our DFT code, with a search for lower electronic states, 2 runs (158 to 183 atoms): 166 to 444 s each on 16 vCPUs (AMD EPYC, Intel Xeon).", "rev-vdW-DF2 single point on a slab in our DFT code, with a search for lower electronic states (158 atoms): 92 s on 16 vCPUs (AMD EPYC).", "rev-vdW-DF2 force constants of an adsorbate by finite differences in our DFT code, 5 runs (183 atoms): 2,166 to 7,537 s each on 16 vCPUs (AMD EPYC, Intel Xeon)."]}